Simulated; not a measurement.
{"formula": "La3Ni2Sn4", "space_group": "C2/m", "property": "relaxed structure and formation energy", "method": {"name": "r²SCAN", "program": "dft", "known_error": "On alloys and other crystals with few anions or none in our tests, it missed measured formation enthalpies by 0.05 eV per atom and volumes by 1.5% on average. Its competing phases and elements may have used any of our builds. Put on one zero, their energies agreed within 0.13 meV per atom in nine of ten, but about one magnetic run in fifty ended in another state."}, "notes": ["A learned potential took the relaxation's first steps, and DFT finished it. No distortion of lower symmetry was looked for, except any that an order of spins or orbitals brings, so the crystal may be unstable against one.", "The values with spin–orbit coupling rest on a further run, with no atom moved. All the others leave it out.", "The hull is built from a list of measured and predicted phases of these elements, in the same method. Most of those were relaxed by a learned potential and then loosely by DFT, which in a few left the potential's cell as it was.", "In our tests the cohesive energies of 22 transition metals missed by 0.4 eV per atom on average, and a compound carries its elements' errors in proportion.", "The states at the Fermi level are averaged over about 0.1 eV.", "A label such as La1 counts that element's sites, in the structure's order.", "The formation energy is relative to double hcp La, ferromagnetic fcc Ni and grey Sn.", "Our list of phases has no other structure of this formula, so none was compared.", "r²SCAN puts grey tin, the reference for Sn, about 0.1 eV per atom too far below white tin, the metal (against the real difference in Mehl et al., arXiv:2010.07168). So a metal's formation energy can be about 0.1 eV too high for each Sn atom, as our fit to measured intermetallics also finds, with a wide scatter. That changes its energy above the hull only where elemental Sn is a competing phase."], "structure": {"cell": {"a": 11.714, "b": 4.557, "c": 8.808, "beta": 103.62}, "sites": [["La", "2a", 0, 0, 0], ["La", "4i", 0.3767, 0, 0.3117], ["Ni", "4i", 0.2967, 0, 0.6077], ["Sn", "4i", 0.0986, 0, 0.3937], ["Sn", "4i", 0.291, 0, 0.9107]], "relaxed_in": "r²SCAN", "before_relaxation": {"source": "a calculated one from the Alexandria database", "space_group": "C2/m", "cell": {"a": 11.675, "b": 4.582, "c": 8.84, "beta": 103}, "sites": [["La", "2a", 0, 0, 0], ["La", "4i", 0.3764, 0, 0.3104], ["Ni", "4i", 0.2961, 0, 0.6036], ["Sn", "4i", 0.0958, 0, 0.3919], ["Sn", "4i", 0.2914, 0, 0.9097]]}}, "values": {"formation_energy_eV_per_atom": -0.708, "energy_above_hull_meV_per_atom": 32, "cohesive_energy_eV_per_atom": 4.5, "band_gap_eV": 0.0, "states_at_fermi_level_per_eV_per_atom": 0.68, "unenhanced_sommerfeld_coefficient_mJ_per_K2_per_mol_of_atoms": 1.61, "density_g_per_cm3": 7.33, "volume_Å3_per_atom": 25.39, "magnetic_order": "none", "formation_energy_with_spin_orbit_eV_per_atom": -0.71, "band_gap_with_spin_orbit_eV": 0.0, "states_at_fermi_level_with_spin_orbit_per_eV_per_atom": 0.68, "dimensions_of_bonding": 3, "is_polar": false, "nearest_neighbours_Å": {"Ni–Sn": 2.59, "La–Ni": 2.97, "La–Sn": 3.3}, "neighbours": {"La1": "8 Sn (4 at 3.30, 2 at 3.39 and 2 at 3.67 Å) and 4 La at 4.08 Å", "La2": "4 Ni (1 at 2.97, 2 at 3.24 and 1 at 3.72 Å), 8 Sn at 3.33 to 3.50 Å and 3 La (1 at 3.85 and 2 at 4.08 Å)", "Ni": "4 Sn (2 at 2.59, 1 at 2.62 and 1 at 2.69 Å), 4 La (1 at 2.97, 2 at 3.24 and 1 at 3.72 Å) and 2 Ni at 3.00 Å", "Sn1": "3 Ni (2 at 2.59 and 1 at 2.62 Å), 1 Sn at 3.30 Å and 6 La at 3.39 to 3.50 Å", "Sn2": "1 Ni at 2.69 Å, 2 Sn at 3.05 Å and 6 La at 3.30 to 3.67 Å"}, "lowest_mixture_of_other_formulas": [{"formula": "La4Ni2Sn5", "space_group": "C2/m", "share_of_atoms": 0.815, "formation_energy_eV_per_atom": -0.776, "structure_is_by_analogy": true}, {"formula": "LaNi2Sn2", "space_group": "P2_1/m", "share_of_atoms": 0.185, "formation_energy_eV_per_atom": -0.578, "structure_is_from": "OQMD"}], "energy_above_that_mixture_meV_per_atom": 32}, "notes_on_the_results": {"notes": ["The relaxed crystal is itself among the listed phases, one from Alexandria.", "No lower state came from starting with parallel or opposed spins."]}, "run_times": {"relaxation_and_ground_state": ["The learned potential PET-OMat, first guess at the structure, which DFT may not use (9 atoms): 16 s on 4 vCPUs (AMD EPYC).", "r²SCAN single point, 4 runs (9 atoms): from 11 s (50 k-points, spin-polarised) to 18 s (192 k-points, light settings) on 4 vCPUs (AMD EPYC), summing to 56 s.", "r²SCAN single point, 9 runs: from 11 s (9 atoms, 162 k-points, spin-polarised, light settings) to 31 s (18 atoms, 96 k-points, spin-polarised, light settings) on 16 vCPUs (AMD EPYC), summing to 2.6 min.", "r²SCAN relaxation (9 atoms, 192 k-points, 7 steps): 16 s on 16 vCPUs (AMD EPYC).", "r²SCAN single point with band energies (9 atoms, 200 k-points, bands at 264 k-points): 18 s on 16 vCPUs (AMD EPYC).", "r²SCAN single point with density of states (9 atoms, 108 k-points, 864-point k-mesh for the density of states): 14 s on 16 vCPUs (AMD EPYC).", "r²SCAN+SOC single point with density of states (9 atoms, 108 k-points, 864-point k-mesh for the density of states): 56 s on 16 vCPUs (AMD EPYC).", "Together these used 75 vCPU-minutes."]}}